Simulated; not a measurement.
{"formula": "BaSr3Mg2", "space_group": "P4/mmm", "property": "plasma frequency and Fermi velocity", "method": {"name": "r²SCAN", "program": "The DFT code and BoltzTraP2 26.3.1", "known_error": "In our tests on 28 metals, its plasma frequencies missed the measured ones by 13% in the median and were mostly too high, most of all in the magnets Fe and FeSn, at 1.7 and 2.6 times the measured."}, "notes": ["BoltzTraP2 interpolated the bands from 731 irreducible k-points. The sums over the Fermi surface are at 300 K, without spin–orbit coupling. The plasma frequency is Drude's, unscreened. All electrons are taken to have one mean free path λ, which isn't calculated. Correlations that make electrons heavier are left out.", "These are the figures of the magnetic order that is given, and can change much with that order."], "values": {"plasma_frequency_eV": 2.92, "rms_fermi_velocity_1e5_m_per_s": 5.12, "resistivity_times_mean_free_path_1e-16_ohm_m2": 32.1, "lowest_plasma_frequency_eV": 0.78, "highest_plasma_frequency_eV": 3.53, "resistivity_times_mean_free_path_along_best_axis_1e-16_ohm_m2": 22.3, "resistivity_times_mean_free_path_along_worst_axis_1e-16_ohm_m2": 259}, "structure": {"cell": {"a": 4.21, "c": 15.374}, "sites": [["Ba", "1a", 0, 0, 0], ["Sr", "1d", 0.5, 0.5, 0.5], ["Sr", "2h", 0.5, 0.5, 0.2281], ["Mg", "2g", 0, 0, 0.3645]], "relaxed_in": "r²SCAN", "starting_structure": "a calculated one from the Alexandria database"}, "ground_state": {"method": "r²SCAN", "program": "dft", "energy_above_hull_meV_per_atom": null, "magnetic_order": "antiferromagnetic"}, "notes_on_the_results": {"notes": ["The plasma frequency is 3.53 eV in the ab plane and 0.78 along c, with a root mean square of 2.92. On their own k-mesh, these sums have 0.56 states per eV and atom at the Fermi level.", "The resistivity times λ is 22.3 × 10⁻¹⁶ Ω m² in the ab plane and 259 along c, with a harmonic mean of 32.1.", "The remaining notes are on the crystal's structure and ground state.", "The spin density's absolute value adds up to 1.82 μB per formula unit, and the moments within atomic spheres, without their signs, to 0.21. Before it's relaxed, this state lies 9.8 meV per atom below the one without spin. DFT often gives a metal weak moments that the real one lacks, so this one's may not be real.", "The energy above the hull has no value, since the competing phases weren't searched for spins that no one atom holds, which could lower them too."]}, "run_times": {"this_property": ["r²SCAN single point with band energies, 3 runs (12 atoms, 162 k-points, spin-polarised): from 2.2 min (bands at 63 k-points) to 4.0 min (bands at 25 k-points) on 4 vCPUs (Intel Xeon), summing to 8.9 min.", "r²SCAN single point with band energies, 6 runs (12 atoms, 162 k-points, spin-polarised): from 2.2 min to 9.3 min (both of those: bands at 320 k-points) on 16 vCPUs (Intel Xeon), summing to 24 min.", "BoltzTraP2, band interpolation and Boltzmann transport, 5 runs (12 atoms, 28 bands): from 5 s (25 irreducible k-points) to 18 s (731 irreducible k-points) on 4 vCPUs (AMD EPYC), summing to 50 s.", "Together these used 7.2 vCPU-hours."]}}